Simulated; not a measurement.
{"formula": "Ba2FeSbSe5", "space_group": "Pnma", "property": "orbital make-up of the electronic states", "method": {"name": "r²SCAN+rVV10, with Löwdin's projections of the states", "program": "our DFT code", "known_error": "In our tests on 61 crystals, our DFT code and VASP agreed within 0.05 eV on a centre and 1 point on a share nine times in ten, but another choice of orbitals often changes a share by 10 to 60% of itself, and typically moves a centre by 0.1 eV, or by 0.3 for an early metal's d and 0.7 for a metal's p."}, "notes": ["Our DFT code projects the states on free atoms' orbitals, made orthogonal by Löwdin's method, and our own script averages over energy, so counts and shares are approximate.", "A shell's centre is the mean energy of the middle 80% of its filled states, over all its element's atoms, and its marks are the means around their 10% and 90% points. Its count includes its share of the bonds, so a formally empty shell has one too.", "Energies are from the valence-band top, and states are counted down to −12 eV, or −17 for Ba 5p, Sb 5s, Sb 5p and Se 4p. A shell may have gaps between its marks, so its centre is a mean and needn't be a level. Weight in a distant band can pull a mark far out, and the centre too.", "The shares of the highest filled and the lowest empty state are means over any states that are degenerate with them. Those within 0.3 eV can differ, since a flatter band nearby can outweigh that state.", "The rest of the states lies in shells that aren't named, such as most elements' outer s, or in no orbital, as between the atoms. Most metals' empty p shells aren't projected on, so their neighbours' counts and shares take in part of that weight.", "The empty d shell of Ba is projected on for the shares, and not for the counts.", "The d shell of Ba is wide enough to take in part of the neighbours' states, so its weight in the filled states can be too high.", "These states are calculated without spin–orbit coupling, which would split Ba 5p, Sb 5p and Se 4p.", "The remaining notes are on the crystal's structure and ground state.", "Without a U, the gap in r²SCAN+rVV10 of a compound with moments on an open d shell can be several times too narrow.", "r²SCAN+rVV10 can choose the wrong magnetic order, or give one to a crystal that really has none."], "values": {"filled_shells": {"Ba 5p": {"electrons_per_atom": 6.0, "centre_eV": -12.62, "lower_mark_eV": -13.2, "upper_mark_eV": -11.8}, "Fe 3d": {"electrons_per_atom": 6.3, "centre_eV": -3.73, "lower_mark_eV": -4.7, "upper_mark_eV": -1.2}, "Sb 5s": {"electrons_per_atom": 1.8, "centre_eV": -8.38, "lower_mark_eV": -13.3, "upper_mark_eV": -1.6}, "Sb 5p": {"electrons_per_atom": 2.5, "centre_eV": null, "lower_mark_eV": null, "upper_mark_eV": -1.2}, "Se 4p": {"electrons_per_atom": 4.9, "centre_eV": -2.07, "lower_mark_eV": -4.3, "upper_mark_eV": -0.7}}, "shares_within_0.3_eV_of_the_valence_band_top_percent": {"Se 4p": 74, "Fe 3d": 11, "Sb 5s": 5, "Sb 5p": 4, "Ba 5d": 2, "the rest": 3}, "shares_within_0.3_eV_of_the_conduction_band_bottom_percent": {"Fe 3d": 68, "Se 4p": 19, "Sb 5p": 5, "Ba 5d": 4, "the rest": 5}, "shares_of_the_highest_filled_state_percent": {"Se 4p": 73, "Sb 5s": 9, "Fe 3d": 8, "Sb 5p": 5, "Ba 5d": 2, "the rest": 3}, "shares_of_the_lowest_empty_state_percent": {"Fe 3d": 51, "Se 4p": 28, "Sb 5p": 10, "Ba 5d": 6, "the rest": 4}}, "structure": {"cell": {"a": 12.644, "b": 9.13, "c": 9.201}, "sites": [["Ba", "8d", 0.1754, 0.0078, 0.121], ["Fe", "4c", 0.4023, 0.25, 0.3317], ["Sb", "4c", 0.4726, 0.25, 0.9853], ["Se", "4c", 0.0066, 0.25, 0.9598], ["Se", "4c", 0.2208, 0.25, 0.3895], ["Se", "4c", 0.2828, 0.25, 0.8808], ["Se", "8d", 0.0582, 0.5404, 0.6828]], "relaxed_in": "r²SCAN+rVV10", "starting_structure": "a calculated one from the Materials Cloud three-dimensional crystals database, as copied in the data set Massive Atomic Diversity"}, "ground_state": {"method": "r²SCAN+rVV10", "program": "our DFT code", "energy_above_hull_meV_per_atom": 0, "magnetic_order": "antiferromagnetic"}, "notes_on_the_results": {"notes": ["Part of Sb 5p lies far down, among the s bands, which pull its lower mark down to −11.1 eV, and can pull its centre too, which comes out at −3.96 eV, so neither is given as a value.", "The highest energy at which Ba 5p holds most of the states is −12.33 eV, with no empty range between that and the next filled states."]}, "run_times": {"this_property": ["Our DFT code, r²SCAN+rVV10 single point with density of states, 2 runs (72 atoms, 3×3×3 k-mesh, 96-point k-mesh for the density of states, spin-polarised): 38 to 39 min each on 16 vCPUs (AMD EPYC).", "Of these, the runs added for the analysis of the shells (methods run: r²SCAN+rVV10) used 10 vCPU-hours.", "Of these, the runs added for the analysis of the band edges (methods run: r²SCAN+rVV10) used 10 vCPU-hours.", "A calculation may also rest on runs that weren't added for it."]}}